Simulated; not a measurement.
{"formula": "AgCuGa2Te2Se2", "space_group": "C2", "property": "point defect", "of": {"defect": "N on Te's site"}, "method": {"name": "r²SCAN+rVV10 supercell at one k-point, searched from several starting structures in PBEsol, corrected for its size, and set against HSE06's band edges", "program": "VASP 6.6.1, with our DFT code for the band edges and the permittivity, and pydefect 0.10.1 for the correction", "known_error": "Twenty-four acceptors' levels were 0.26 eV from measured ones on average, and mostly too deep; formation energies were 0.5 eV off for Schottky and Frenkel pairs, nearly all in halides, and a like calculation of neutral oxygen vacancies was 0.8 eV off."}, "notes": ["Charges from +1 to −1 were calculated, in a supercell of 48 atoms whose images lie 11.1 Å apart. There, at one mean-value k-point, away from Γ, VASP relaxed eight defect structures with PBEsol, and then, with r²SCAN+rVV10, the best at each charge that the defect held. A relaxation stops, often at its first step in the second functional, once it is predicted to gain under 4 meV more in the first or 8 meV in the second, and that gain is counted. One that runs out of steps may have up to 50 meV left. The size correction (after Kumagai and Oba) uses a static permittivity of 12.0 to 12.6 by axis.", "N₂ is taken as no richer than at 1000 K and 1 bar, and all else is at 0 K.", "Only the nearest neighbours are listed, so longer bonds may be left out.", "The remaining notes are on the crystal's structure and ground state.", "r²SCAN+rVV10 puts Cu's and Ag's filled d levels too high, so such a compound's gap is typically 0.6 to 1.1 eV too narrow, and can close.", "With spin–orbit coupling a gap in r²SCAN+rVV10 is usually too narrow, so it needn't be nearer the real one than the gap without."], "caution": "Some of these results are doubtful; see the notes after them.", "structure": {"cell": {"a": 8.38, "b": 11.56, "c": 5.911, "beta": 134.21}, "sites": [["Ag", "2a", 0, 0, 0], ["Cu", "2b", 0, 0.7792, 0.5], ["Ga", "2a", 0, 0.5096, 0], ["Ga", "2b", 0, 0.2717, 0.5], ["Te", "4c", 0.2378, 0.6477, 0.9853], ["Se", "4c", 0.2315, 0.3855, 0.466]], "relaxed_in": "r²SCAN+rVV10", "starting_structure": "a calculated one from the Materials Project"}, "values": {"host_band_gap_eV": 1.19, "stable_charges": [0, -1], "transition_levels": [{"charges": "0/-1", "above_valence_band_eV": 0.04, "below_conduction_band_eV": 1.15, "kind": "shallow acceptor"}], "formation_energy_with_fermi_level_at_valence_band_top_eV": {"0": 2.72, "-1": 2.76}, "formation_energy_with_fermi_level_in_mid_gap_eV": 2.17, "growth_for_these_energies": {"favours_the_defect": "most", "chemical_potentials_from_elements_at_0_K_eV": {"N": -1.03, "Te": -0.33}, "in_equilibrium_with": ["the phases into which the crystal would decompose, in its place", "elemental Ag", "N₂ gas at 1000 K and 1 bar", "solid AgGaTe₂ from the Materials Project", "solid CuGaSe₂ from the Materials Project", "solid GaSe from the Materials Project", "solid CuGaTe₂ from the Materials Project"]}}, "ground_state": {"method": "r²SCAN+rVV10", "program": "our DFT code", "energy_above_hull_meV_per_atom": 34, "magnetic_order": "none"}, "notes_on_the_results": {"notes": ["Aligned by the mean electrostatic potential, HSE06's valence-band top lies 0.37 eV below r²SCAN+rVV10's, and its conduction-band bottom 0.23 eV above r²SCAN+rVV10's, whose gap is 0.59 eV with the supercell's settings. These values leave out spin–orbit coupling, which narrows the ground state's gap by 0.12 eV. Unless it is said below, a deep level stays put while those edges move, so its depth changes by that edge's shift.", "The level (0/−1) is shallow: no deeper state of its hole was found by a search that began in PBEsol, and a hydrogen-like model with a calculated band mass of 0.5 free-electron masses binds it by roughly 0.045 eV.", "At a charge of −1, it has 2 Ga at 1.91 Å, 1 Cu at 1.96 Å and 1 Ag at 2.24 Å, where Te had 1 Cu at 2.56 Å, 2 Ga at 2.61 Å and 1 Ag at 2.74 Å, and lies 0.3 Å off the site, and one Cu atom has moved 0.8 Å towards the defect's site.", "These energies put the crystal 34 meV per atom above its competing phases of other formulas, so it is taken as level with them, which narrows the chemical potentials' range or fixes them."]}, "run_times": {"this_property": ["Our DFT code, r²SCAN single point, 2 runs (8 atoms): 11 s (48 k-points) and 45 s (200 k-points) on 4 vCPUs (Intel Xeon).", "Our DFT code, r²SCAN single point with band energies, 3 runs (8 atoms): from 13 s (112 k-points, bands at 4 k-points) to 39 s (120 k-points, bands at 180 k-points) on 4 vCPUs, summing to 75 s.", "Our DFT code, HSE06 single point with band energies (8 atoms, 75 k-points, bands at 2 k-points): 1.9 min on 16 vCPUs (Intel Xeon 6975P-C).", "Our DFT code, r²SCAN DFPT Γ-point phonons, permittivity and Born charges with their ground state (8 atoms, 200 k-points, further k-points of its own for the field's response): 2.9 min on 16 vCPUs (AMD EPYC).", "pydefect, finite-size charge corrections, 7 runs: 1 to 3 s each on 4 vCPUs (AMD EPYC), summing to 14 s.", "Its runs, timed or not, include those on the perfect crystal, and any on an element, but not those behind its hull of competing phases."]}}